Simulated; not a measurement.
{"formula": "Sc3Pd4Cd", "space_group": "R-3m", "property": "optical response and colour of a metal", "method": {"name": "r²SCAN", "program": "dft", "known_error": "In our tests on 21 metals, its reflectance near 633 nm missed the measured one by 4 percentage points in the median, but by 19 to 28 in copper, TiN and AuAl₂, and in an earlier test by 38 in VN."}, "notes": ["The spectrum is that of independent particles, without local fields or spin–orbit coupling. The free electrons' damping isn't calculated, but taken as 0.1 eV. The transitions between bands are smeared by 0.1 eV, and their lifetimes, which would smooth peaks and dips, are left out.", "A reflectance is a flat surface's at normal incidence, and the colour is that of its mirror reflection in daylight. They and ε are means over polarisations. The film is free-standing and has that mean ε, and the sunlight is AM1.5G. The sphere is far smaller than the wavelength, and a value for a range is a mean over photon energy. The dip is the lowest clear local minimum from 390 to 750 nm, and its place is only rough.", "The lowest plasmon is taken as the first energy at which ε₁ rises through zero with an ε₂ under 2, or under 5 if that zero is sharp. The strongest peak of energy loss can lie far higher. Over 8 eV ε₁ often grazes zero, so the plasmon can be many eV wide, and another zero could have counted. Its energy hasn't been tested against measurement."], "values": {"unscreened_plasma_energy_of_free_electrons_eV": 5.26, "polarisation_of_plasmon_and_onset": "none, as they are those of the mean ε", "lowest_plasmon_eV": 10.68, "interband_onset_eV": null, "reflectance_percent": {"450 nm": 28, "550 nm": 40, "633 nm": 51, "650 nm": 56}, "permittivity_at_633_nm": {"ε1": -3.6, "ε2": 6.0}, "dip_in_reflectance": {"wavelength_nm": 440, "reflectance_percent": 27}, "interband_ε2": {"0.5 eV": 92, "0.75 eV": 34, "1 eV": 18, "1.25 eV": 9.9, "1.5 eV": 7.1, "2 eV": 5.8, "3 eV": 6.8, "5 eV": 12}, "plasmonic_quality_−ε1/ε2_at_633_nm": 0.6, "colour_CIELAB": {"L*": 70, "a*": 3, "b*": 15, "C*": 15}, "sunlight_absorbed_by_an_opaque_piece_percent": 37, "daylight_through_a_10_nm_film_percent": 51, "width_of_hyperbolic_range_eV": 0.0, "absorption_of_a_small_sphere_in_water_um2_per_um3": {"400 to 700 nm": 28, "700 to 1350 nm": 5.9}, "mean_interband_ε2_from_800_to_2500_nm": 25}, "structure": {"cell": {"a": 4.635, "c": 22.627}, "sites": [["Sc", "3a", 0, 0, 0], ["Sc", "6c", 0, 0, 0.2454], ["Pd", "6c", 0, 0, 0.1196], ["Pd", "6c", 0, 0, 0.3711], ["Cd", "3b", 0, 0, 0.5]], "relaxed_in": "r²SCAN", "starting_structure": "a calculated one from the Alexandria database"}, "ground_state": {"method": "r²SCAN", "program": "dft", "energy_above_hull_meV_per_atom": 0, "magnetic_order": "none"}, "notes_on_the_results": {"notes": ["The free electrons' plasma energy is 5.26 eV (5.2 across c and 5.3 along c). The mean ε₁ first rises through zero at 2.49 eV, but with an ε₂ of 6.4 that is too damped to count as a plasmon. The lowest zero that is sharp, or has little loss, is the plasmon at 10.68 eV.", "Up to 8 eV, the mean ε₂ of the transitions between bands has a local peak of 13 at 4.6 eV. It is already over 1 at 0.3 eV, the lowest energy that is looked at, so no onset is given. A clear window, in which it stays under 1 just above the plasmon, is looked for only where the plasmon lies under 5 eV.", "At 633 nm, depending on the polarisation, it reflects 49% across c and 54% along c, a contrast of 5 points.", "Between 0.5 and 5 eV, a small sphere of it in water absorbs with its most prominent peak at 1.95 eV, where its cross-section for each volume is 36 μm² per μm³ and ε is −3.3 + 5.1i for the polarisation that absorbs most. The sphere's plasmon needs ε₁ near −3.5 and a small ε₂.", "From 2.38 eV to 2.66 eV, ε₁ is negative for one polarisation and positive for another, and that is the widest of several such stretches. But to count as hyperbolic it has to be larger in size than ε₂ in both, and no such range is 0.05 eV wide. Within that stretch it comes nearest at 2.53 eV, where ε is 1.2 + 5.7i across c and −1.4 + 7.3i along c."]}, "run_times": {"this_property": ["r²SCAN single point with independent-particle optics (8 atoms, 500 k-points, 141 bands, k·p interpolation between the k-points): 1.7 min on 4 vCPUs (Intel Xeon)."]}}